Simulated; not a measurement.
{"formula": "LiPd2Tl", "space_group": "I4/mmm", "property": "Seebeck coefficient against doping and temperature", "of": {"carriers": "holes"}, "method": {"name": "Boltzmann equation at a constant relaxation time, on HSE06's bands with spin–orbit coupling, as our own script fitted them to its levels and r²SCAN's", "program": "The DFT code and BoltzTraP2 26.3.1", "known_error": "In our tests on five undoped semimetals at 300 K, it had the wrong sign in two, and missed the measured coefficients by 8 to 79 μV/K, while it gave another, Fe₂VAl, a false gap of about 1 eV. In later tests with the DFT code on ScAs and WSi₂, whose bands overlap by over 1 eV, it had the right signs, and missed their small coefficients by up to 7 μV/K. Our only test on a doped crystal whose bands overlap by over 0.1 eV in r²SCAN was Cu₃SbSe₄, which is really a semiconductor, and there it missed measured coefficients by up to 370 μV/K."}, "notes": ["Each mass is that of one parabolic band with as many holes and the same conductivity or Seebeck coefficient. Those are of the holes alone, and count the undoped crystal's own among them. The Seebeck mass is null where no such band was found.", "The values without an axis are for grains of all orientations side by side.", "While one sign of carrier conducts, the coefficient depends on how the relaxation time changes with energy, and not on its length. The second set of values has scattering in proportion to the density of states, which in doped crystals missed measurements by more, nearly always falling short, and sometimes had the wrong sign. Among undoped semimetals it had the measured sign in CoSi, NbP, NbAs, TaAs and ScAs, but on r²SCAN's bands not in Fe₂VAl.", "Doping only moves the Fermi level in the static crystal's bands, which is crude at 10²¹ per cm³. Phonon drag and polarons are left out, and whether the crystal can be so doped or so heated isn't calculated."], "caution": "Some of these results are doubtful; see the notes after them.", "structure": {"cell": {"a": 4.153, "c": 7.486}, "sites": [["Li", "2a", 0, 0, 0], ["Pd", "4d", 0, 0.5, 0.25], ["Tl", "2b", 0, 0, 0.5]], "relaxed_in": "r²SCAN", "starting_structure": "a calculated one from the Materials Project"}, "values": {"seebeck_coefficient_microvolt_per_K": null}, "ground_state": {"method": "r²SCAN", "program": "dft", "energy_above_hull_meV_per_atom": 0, "magnetic_order": "none"}, "notes_on_the_results": {"notes": ["The interpolation misses further points by about 29 meV and puts a band edge 73 meV beyond every calculated level, which is more than our check allows. So the figures are only a guide, and aren't counted as this crystal's values.", "The bands are r²SCAN's, corrected by a fit to HSE06's own levels at 86 k-points. Near the edges the fit misses a point that is left out of it by about 22 meV, on average.", "The bands have an overlap of 4.53 eV, against an overlap of 3.99 eV in r²SCAN with spin–orbit coupling. A narrow gap or an overlap can change much with the method, and these results with it.", "Within 0.3 eV of their top, the valence bands have maxima at a point near k = (0.13, 0.13, 0) (4 valleys). Here k is in the reciprocal axes of the conventional cell. Valleys with a barrier of under 15 meV between them count as one.", "BoltzTraP2 interpolated the bands from 837 k-points that symmetry leaves distinct, and misses further points in and around the overlap by about 29 meV.", "If the real crystal has a gap, even HSE06 may leave it too narrow or closed, since the structure was relaxed without one, which can move the bonds that set it.", "The undoped crystal's own electrons and holes change the coefficient by 10 μV/K or more up to 10²⁰ per cm³ at 300 K, up to 10²¹ at 600 K and up to 10²¹ at 900 K, and the second set's often at heavier doping and lower temperature too. Those values, of which some even have their sign reversed, hang on the overlap, and on giving electrons and holes the same relaxation time.", "The undoped values hang on the overlap, and the coefficient above all on the assumption that electrons and holes have the same relaxation time.", "No doping that was calculated gives the coefficient the carriers' own sign, so they have no power factor.", "The remaining notes are on the crystal's structure and ground state.", "Learned potentials relaxed some other structures of this formula and put them higher, and DFT didn't calculate them, so one may still be lower."]}, "run_times": {"this_property": ["r²SCAN+SOC single point with band energies, 7 runs (4 atoms, 800 k-points): from 8 s (bands at 132 k-points) to 16 s (bands at 142 k-points) on 16 vCPUs (AMD EPYC), summing to 78 s.", "r²SCAN+SOC single point with band energies, 3 runs (4 atoms, 800 k-points): from 12 s (bands at 9 k-points) to 23 s (bands at 18 k-points) on 4 vCPUs (AMD EPYC), summing to 49 s.", "Gaussian-process model of a hybrid's correction to the bands, 5 runs: 1 s each on 4 vCPUs (Intel Xeon), summing to 5 s.", "HSE06+SOC single point with band energies, 4 runs (4 atoms, 5×5×5 k-mesh, light settings): from 22 s (bands at 3 k-points) to 28 s (bands at 20 k-points) on 16 vCPUs (AMD EPYC), summing to 1.7 min.", "BoltzTraP2, band interpolation and Boltzmann transport (4 atoms, 10 bands, 837 irreducible k-points): 41 s on 4 vCPUs (Intel Xeon).", "BoltzTraP2, band interpolation and search for valleys (4 atoms, 10 bands, 837 irreducible k-points): 33 s on 4 vCPUs (Intel Xeon).", "Together these used 57 vCPU-minutes."]}}